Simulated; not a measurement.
{"material": "PbTiO₃/LaScO₃ on GdScO₃(001)", "family": "junctions of perovskite oxides", "design": {"substrate": "GdScO3", "face": "001", "first": "PbTiO3", "second": "LaScO3"}, "junction": "PbTiO₃/LaScO₃ on GdScO₃(001)", "structure": "perovskite", "substrate": "GdScO₃", "face": "(001)", "method": {"program": "dft", "version": "0.2.0 for most permittivities and relaxations of superlattices", "settings": "PAW at 520 eV. Each layer is relaxed in r²SCAN as a strained bulk crystal. Its band edges are those of a dielectric-dependent hybrid, which is PBE0 with its share of exact exchange set once to the inverse of the layer's electronic permittivity in r²SCAN. r²SCAN adds the shifts from a finer k-mesh and from spin–orbit coupling. The potentials at the atoms of an r²SCAN superlattice line up the two layers, whose middles are held while the interfaces relax, and the barriers are the mean of its two interfaces'."}, "check_against_measurements": {"summary": "The barrier for holes was compared with five measured junctions (Schafranek et al., 2011; Treske et al., 2015; Baniecki et al., 2017; Kim et al., 2019; Hoffmann et al., 2026), which are too few for a verdict. Two of the five are photoemission values that their authors think 0.3 and 0.4 eV too small, and two more junctions were left out since laboratories disagree. Its mean error was 0.58 eV in a value, more than the measured values' mean size of 0.34 eV, and 0.43 eV in a change between two junctions, which beats predicting no change (0.73 eV) only through one of the five. Two barriers calculated as 1.1 eV were measured as 0.16 and 0.30 eV, and one calculated as −0.54 eV as 0.15 eV. HSE06, which hadn't been chosen beforehand, did better on the same five, with 0.37 eV in a value and 0.16 eV in a change. The barrier for electrons did worse than predicting no change, with a mean error of 1.2 eV on six junctions, whose values were derived from valence offsets and gaps, or from tunnelling fits that their authors call underestimates (Kim et al., 2017 and 2019; Cho et al., 2021). Alloys and the gaps are unchecked.", "properties": {"barrier for holes": {"bar": "missed, with too few cases, an error in a change of 0.43 eV, against a bar of 0.35 and 0.73 for predicting no change, and an error in a value of 0.58 eV, against a bar of 0.17", "least_change_taken_as_resolved": "0.75 eV"}}, "failed": {"barrier for electrons": "an error in a change of 0.83 eV, against a bar of 0.13 and 0.27 for predicting no change"}}, "warnings": "An alloy is one small ordered cell, the interfaces are undoped, and the atoms don't vibrate. Whether a layer could be grown, or would relax its strain, separate or take another structure, is untested. Each bulk layer keeps a centre of inversion, so a ferroelectric is calculated unpolarised. The superlattice's free planes can polarise. In five junctions with a titanate, barring their moves in the plane changed the r²SCAN line-up by up to 0.05 eV. Relaxed in the DFT code's r²SCAN, eleven alloys' lattice constants lay from 0.1% below to 0.8% above the interpolated ones, so an alloy's strains can be out by that much. Two B cations in equal amounts are in rock-salt order, whose gap may be far from a random alloy's. The layers share an AO plane at one interface and a BO₂ plane at the other, and the barriers are the mean of the two. Those planes leave no charge even where the cations' valences differ, so any electron gas is left out.", "definitions": "The barrier for electrons is the second layer's conduction edge less the first's, and that for holes is the first's valence edge less the second's. Of the four methods, the last is the result, and the only one that the check against measurements speaks of. The substrate only sets the lattice in the plane. Strain is positive under tension, against a lattice that in an alloy is interpolated linearly between calculated ones.", "barriers_from_the_first_layer_into_the_second_eV": {"r²SCAN": {"electrons": 2.289, "holes": 0.384}, "HSE06": {"electrons": 2.492, "holes": 0.697}, "dielectric-dependent hybrid": {"electrons": 2.743, "holes": 1.012}, "that hybrid with spin–orbit coupling": {"electrons": 2.786, "holes": 0.999}}, "calculated_alignment": "straddling (type I)", "layers": [{"material": "PbTiO₃", "is_an_ordered_model_of_an_alloy": false, "strains_along_the_cell_vectors_in_the_plane_percent": [0.66, 0.66], "principal_strains_in_the_plane_percent": [0.66, 0.66], "strain_along_the_growth_percent": -0.6, "mean_bonds_A": {"Ti–O": 1.975}, "mean_B_O_B_angles_degrees": {"in the plane": 174.3, "across the plane": 172.2}, "electronic_permittivity_r2scan": 7.6, "share_of_exact_exchange": 0.132, "orbitals_of_the_edges_r2scan": {"valence": {"O 2p": 0.737, "Pb 6s": 0.261}, "conduction": {"Ti 3d": 0.998}}, "gap_eV": {"r²SCAN": 1.818, "HSE06": 2.633, "dielectric-dependent hybrid": 2.454, "that hybrid with spin–orbit coupling": 2.424}, "structure_before_relaxing_A": {"symbols": ["O", "O", "O", "O", "O", "O", "O", "O", "O", "O", "O", "O", "Ti", "Ti", "Ti", "Ti", "Pb", "Pb", "Pb", "Pb"], "cell": [[5.601, 0.0, 0.0], [0.0, 5.601, 0.0], [0.0, 0.0, 7.837769]], "positions": [[1.260225, 1.540275, -0.195936], [4.060725, 1.260225, 0.195936], [1.540275, 4.340775, -0.195936], [4.340775, 4.060725, 0.195936], [0.280061, 0.0, 1.959442], [2.520439, 2.8005, 1.959442], [1.260225, 1.540275, 4.114821], [4.060725, 1.260225, 3.722948], [1.540275, 4.340775, 4.114821], [4.340775, 4.060725, 3.722948], [-0.280061, 0.0, 5.878327], [3.080561, 2.8005, 5.878327], [0.0, 0.0, 0.0], [2.8005, 2.8005, 0.0], [0.0, 0.0, 3.918885], [2.8005, 2.8005, 3.918885], [2.8005, 0.0, 1.959442], [0.0, 2.8005, 1.959442], [2.8005, 0.0, 5.878327], [0.0, 2.8005, 5.878327]]}, "structure_after_relaxing_A": {"symbols": ["O", "O", "O", "O", "O", "O", "O", "O", "O", "O", "O", "O", "Ti", "Ti", "Ti", "Ti", "Pb", "Pb", "Pb", "Pb"], "cell": [[5.601, 0.0, 0.0], [0.0, 5.601, 0.0], [0.0, 0.0, 7.821415]], "positions": [[1.39847, 1.402022, 7.722774], [4.19897, 1.398478, 0.09864], [1.40203, 4.202522, 7.722774], [4.20253, 4.198978, 0.09864], [0.133242, 0.000182, 1.955354], [2.667258, 2.800682, 1.955354], [1.39847, 1.402022, 4.009348], [4.19897, 1.398478, 3.812067], [1.40203, 4.202522, 4.009348], [4.20253, 4.198978, 3.812067], [5.467758, -0.000182, 5.866061], [2.933742, 2.800318, 5.866061], [0.0, 0.0, 0.0], [2.8005, 2.8005, 0.0], [0.0, 0.0, 3.910707], [2.8005, 2.8005, 3.910707], [2.810487, -0.000389, 1.955354], [-0.009987, 2.800111, 1.955354], [2.790513, 0.000389, 5.866061], [0.009987, 2.800889, 5.866061]]}}, {"material": "LaScO₃", "is_an_ordered_model_of_an_alloy": false, "strains_along_the_cell_vectors_in_the_plane_percent": [-2.3, -2.3], "principal_strains_in_the_plane_percent": [-2.3, -2.3], "strain_along_the_growth_percent": 1.93, "mean_bonds_A": {"Sc–O": 2.084}, "mean_B_O_B_angles_degrees": {"in the plane": 148.1, "across the plane": 150.8}, "electronic_permittivity_r2scan": 4.65, "share_of_exact_exchange": 0.215, "orbitals_of_the_edges_r2scan": {"valence": {"O 2p": 0.959, "Sc 3p": 0.005, "La 5p": 0.011, "La 5d": 0.019, "La 4f": 0.006}, "conduction": {"O 2p": 0.027, "Sc 3d": 0.633, "La 5d": 0.114, "La 4f": 0.225}}, "gap_eV": {"r²SCAN": 4.492, "HSE06": 5.822, "dielectric-dependent hybrid": 6.209, "that hybrid with spin–orbit coupling": 6.209}, "structure_before_relaxing_A": {"symbols": ["O", "O", "O", "O", "O", "O", "O", "O", "O", "O", "O", "O", "Sc", "Sc", "Sc", "Sc", "La", "La", "La", "La"], "cell": [[5.601, 0.0, 0.0], [0.0, 5.601, 0.0], [0.0, 0.0, 8.221101]], "positions": [[1.260225, 1.540275, -0.205545], [4.060725, 1.260225, 0.205545], [1.540275, 4.340775, -0.205545], [4.340775, 4.060725, 0.205545], [0.280026, 0.0, 2.055275], [2.520474, 2.8005, 2.055275], [1.260225, 1.540275, 4.316096], [4.060725, 1.260225, 3.905006], [1.540275, 4.340775, 4.316096], [4.340775, 4.060725, 3.905006], [-0.280026, 0.0, 6.165826], [3.080526, 2.8005, 6.165826], [0.0, 0.0, 0.0], [2.8005, 2.8005, 0.0], [0.0, 0.0, 4.110551], [2.8005, 2.8005, 4.110551], [2.8005, 0.0, 2.055275], [0.0, 2.8005, 2.055275], [2.8005, 0.0, 6.165826], [0.0, 2.8005, 6.165826]]}, "structure_after_relaxing_A": {"symbols": ["O", "O", "O", "O", "O", "O", "O", "O", "O", "O", "O", "O", "Sc", "Sc", "Sc", "Sc", "La", "La", "La", "La"], "cell": [[5.601, 0.0, 0.0], [0.0, 5.601, 0.0], [0.0, 0.0, 8.263131]], "positions": [[1.138598, 1.664897, 7.837797], [3.939098, 1.135603, 0.425334], [1.661902, 4.465397, 7.837797], [4.462402, 3.936103, 0.425334], [0.519027, 0.13991, 2.065783], [2.281473, 2.94041, 2.065783], [1.138598, 1.664897, 4.5569], [3.939098, 1.135603, 3.706231], [1.661902, 4.465397, 4.5569], [4.462402, 3.936103, 3.706231], [5.081973, -0.13991, 6.197349], [3.319527, 2.66059, 6.197349], [0.0, -0.0, 0.0], [2.8005, 2.8005, 0.0], [0.0, -0.0, 4.131566], [2.8005, 2.8005, 4.131566], [2.861946, -0.211623, 2.065783], [-0.061446, 2.588877, 2.065783], [2.739054, 0.211623, 6.197349], [0.061446, 3.012123, 6.197349]]}}], "superlattice": {"thicknesses_A": {"LaScO₃": 22.7, "PbTiO₃": 25.4}, "atoms_held": [1, 3, 6, 8, 11, 14, 17, 20, 23, 26, 29, 31, 34, 36, 39, 42, 45, 48, 51, 53, 56, 59, 63, 66, 70, 73, 76, 79, 82, 85, 89, 92, 95, 98, 102, 105, 108, 111, 115, 118], "structure_before_relaxing_A": {"symbols": ["O", "O", "O", "O", "O", "O", "O", "O", "O", "O", "O", "O", "O", "O", "O", "O", "O", "O", "O", "O", "O", "O", "O", "O", "O", "O", "O", "O", "O", "O", "O", "O", "O", "Sc", "Sc", "Sc", "Sc", "Sc", "Sc", "Sc", "Sc", "Sc", "Sc", "Sc", "La", "La", "La", "La", "La", "La", "La", "La", "La", "La", "La", "O", "O", "O", "O", "O", "O", "O", "O", "O", "O", "O", "O", "O", "O", "O", "O", "O", "O", "O", "O", "O", "O", "O", "O", "O", "O", "O", "O", "O", "O", "O", "O", "O", "O", "O", "O", "O", "O", "O", "Ti", "Ti", "Ti", "Ti", "Ti", "Ti", "Ti", "Ti", "Ti", "Ti", "Ti", "Ti", "Ti", "Pb", "Pb", "Pb", "Pb", "Pb", "Pb", "Pb", "Pb", "Pb", "Pb", "Pb", "Pb", "Pb"], "cell": [[5.601, 0.0, 0.0], [0.0, 5.601, 0.0], [0.0, 0.0, 48.143209]], "positions": [[1.138598, 1.664897, 47.717875], [1.138598, 1.664897, 7.837797], [1.138598, 1.664897, 16.100928], [3.939098, 1.135603, 8.688465], [3.939098, 1.135603, 16.951596], [1.661902, 4.465397, 47.717875], [1.661902, 4.465397, 7.837797], [1.661902, 4.465397, 16.100928], [4.462402, 3.936103, 8.688465], [4.462402, 3.936103, 16.951596], [0.519027, 0.13991, 2.065783], [0.519027, 0.13991, 10.328914], [0.519027, 0.13991, 18.592045], [2.281473, 2.94041, 2.065783], [2.281473, 2.94041, 10.328914], [2.281473, 2.94041, 18.592045], [1.138598, 1.664897, 4.5569], [1.138598, 1.664897, 12.820031], [1.138598, 1.664897, 21.083162], [3.939098, 1.135603, 3.706231], [3.939098, 1.135603, 11.969362], [3.939098, 1.135603, 20.232493], [1.661902, 4.465397, 4.5569], [1.661902, 4.465397, 12.820031], [1.661902, 4.465397, 21.083162], [4.462402, 3.936103, 3.706231], [4.462402, 3.936103, 11.969362], [4.462402, 3.936103, 20.232493], [5.081973, 5.46109, 6.197349], [5.081973, 5.46109, 14.46048], [3.319527, 2.66059, 6.197349], [3.319527, 2.66059, 14.46048], [3.319527, 2.66059, 22.723611], [0.0, -0.0, -0.0], [0.0, -0.0, 8.263131], [0.0, -0.0, 16.526262], [2.8005, 2.8005, 8.263131], [2.8005, 2.8005, 16.526262], [0.0, -0.0, 4.131566], [0.0, -0.0, 12.394697], [0.0, -0.0, 20.657828], [2.8005, 2.8005, 4.131566], [2.8005, 2.8005, 12.394697], [2.8005, 2.8005, 20.657828], [2.861946, 5.389377, 2.065783], [2.861946, 5.389377, 10.328914], [2.861946, 5.389377, 18.592045], [5.539554, 2.588877, 2.065783], [5.539554, 2.588877, 10.328914], [5.539554, 2.588877, 18.592045], [2.739054, 0.211623, 6.197349], [2.739054, 0.211623, 14.46048], [0.061446, 3.012123, 6.197349], [0.061446, 3.012123, 14.46048], [0.061446, 3.012123, 22.723611], [1.39847, 1.402022, 24.580323], [1.39847, 1.402022, 32.401738], [1.39847, 1.402022, 40.223153], [4.19897, 1.398478, 24.777604], [4.19897, 1.398478, 32.599019], [4.19897, 1.398478, 40.420434], [4.19897, 1.398478, 0.09864], [1.40203, 4.202522, 24.580323], [1.40203, 4.202522, 32.401738], [1.40203, 4.202522, 40.223153], [4.20253, 4.198978, 24.777604], [4.20253, 4.198978, 32.599019], [4.20253, 4.198978, 40.420434], [4.20253, 4.198978, 0.09864], [0.133242, 0.000182, 26.634318], [0.133242, 0.000182, 34.455733], [0.133242, 0.000182, 42.277148], [2.667258, 2.800682, 26.634318], [2.667258, 2.800682, 34.455733], [2.667258, 2.800682, 42.277148], [1.39847, 1.402022, 28.688312], [1.39847, 1.402022, 36.509727], [1.39847, 1.402022, 44.331142], [4.19897, 1.398478, 28.491031], [4.19897, 1.398478, 36.312446], [4.19897, 1.398478, 44.133861], [1.40203, 4.202522, 28.688312], [1.40203, 4.202522, 36.509727], [1.40203, 4.202522, 44.331142], [4.20253, 4.198978, 28.491031], [4.20253, 4.198978, 36.312446], [4.20253, 4.198978, 44.133861], [5.467758, 5.600818, 22.72361], [5.467758, 5.600818, 30.545025], [5.467758, 5.600818, 38.36644], [5.467758, 5.600818, 46.187855], [2.933742, 2.800318, 30.545025], [2.933742, 2.800318, 38.36644], [2.933742, 2.800318, 46.187855], [-0.0, -0.0, 24.678964], [-0.0, -0.0, 32.500379], [-0.0, -0.0, 40.321794], [2.8005, 2.8005, 24.678964], [2.8005, 2.8005, 32.500379], [2.8005, 2.8005, 40.321794], [2.8005, 2.8005, 0.0], [-0.0, -0.0, 28.589671], [-0.0, -0.0, 36.411086], [-0.0, -0.0, 44.232501], [2.8005, 2.8005, 28.589671], [2.8005, 2.8005, 36.411086], [2.8005, 2.8005, 44.232501], [2.810487, 5.600611, 26.634318], [2.810487, 5.600611, 34.455733], [2.810487, 5.600611, 42.277148], [5.591013, 2.800111, 26.634318], [5.591013, 2.800111, 34.455733], [5.591013, 2.800111, 42.277148], [2.790513, 0.000389, 22.72361], [2.790513, 0.000389, 30.545025], [2.790513, 0.000389, 38.36644], [2.790513, 0.000389, 46.187855], [0.009987, 2.800889, 30.545025], [0.009987, 2.800889, 38.36644], [0.009987, 2.800889, 46.187855]]}, "structure_after_relaxing_A": {"symbols": ["O", "O", "O", "O", "O", "O", "O", "O", "O", "O", "O", "O", "O", "O", "O", "O", "O", "O", "O", "O", "O", "O", "O", "O", "O", "O", "O", "O", "O", "O", "O", "O", "O", "Sc", "Sc", "Sc", "Sc", "Sc", "Sc", "Sc", "Sc", "Sc", "Sc", "Sc", "La", "La", "La", "La", "La", "La", "La", "La", "La", "La", "La", "O", "O", "O", "O", "O", "O", "O", "O", "O", "O", "O", "O", "O", "O", "O", "O", "O", "O", "O", "O", "O", "O", "O", "O", "O", "O", "O", "O", "O", "O", "O", "O", "O", "O", "O", "O", "O", "O", "O", "Ti", "Ti", "Ti", "Ti", "Ti", "Ti", "Ti", "Ti", "Ti", "Ti", "Ti", "Ti", "Ti", "Pb", "Pb", "Pb", "Pb", "Pb", "Pb", "Pb", "Pb", "Pb", "Pb", "Pb", "Pb", "Pb"], "cell": [[5.601, 0.0, 0.0], [0.0, 5.601, 0.0], [0.0, 0.0, 48.143209]], "positions": [[1.250102, 1.648001, 48.095908], [1.138598, 1.664897, 7.837797], [1.134507, 1.661975, 16.089665], [3.939098, 1.135603, 8.688465], [3.926489, 1.124932, 16.931901], [1.668987, 4.370126, 48.10428], [1.661902, 4.465397, 7.837797], [1.660689, 4.465638, 16.107471], [4.462402, 3.936103, 8.688465], [4.45918, 3.931581, 16.957642], [0.444276, 0.111685, 2.118631], [0.519027, 0.13991, 10.328914], [0.48475, 0.144131, 18.574072], [2.357731, 2.879416, 2.075735], [2.281473, 2.94041, 10.328914], [2.303048, 2.901868, 18.575447], [1.120182, 1.680637, 4.546261], [1.138598, 1.664897, 12.820031], [1.01648, 1.758127, 20.993566], [3.914506, 1.117811, 3.749798], [3.939098, 1.135603, 11.969362], [3.924046, 1.120618, 20.230253], [1.674616, 4.478416, 4.528413], [1.661902, 4.465397, 12.820031], [1.703757, 4.502795, 20.837952], [4.472978, 3.916008, 3.749605], [4.462402, 3.936103, 11.969362], [4.487996, 3.886575, 20.351329], [5.082247, 5.458773, 6.211478], [5.081973, 5.46109, 14.46048], [3.312211, 2.660456, 6.206102], [3.319527, 2.66059, 14.46048], [3.133463, 2.878334, 22.743989], [0.005074, -0.070939, 0.074944], [0.0, 0.0, 8.263131], [-0.012565, 0.001678, 16.517108], [2.8005, 2.8005, 8.263131], [2.801048, 2.792206, 16.518677], [-0.020692, 0.000904, 4.156287], [0.0, 0.0, 12.394697], [0.007055, -0.013317, 20.619749], [2.811261, 2.797744, 4.156725], [2.8005, 2.8005, 12.394697], [2.755384, 2.75879, 20.627539], [2.818132, 5.406598, 2.079009], [2.861946, 5.389377, 10.328914], [2.833477, 5.373382, 18.581482], [5.55099, 2.606612, 2.083582], [5.539554, 2.588877, 10.328914], [5.531261, 2.590864, 18.613311], [2.736728, 0.209719, 6.199072], [2.739054, 0.211623, 14.46048], [0.057277, 3.011204, 6.203893], [0.061446, 3.012123, 14.46048], [-0.047833, 2.903669, 22.718507], [1.4394, 1.464281, 24.454937], [1.39847, 1.402022, 32.401738], [1.39012, 1.482122, 40.224934], [4.325418, 1.486673, 24.711345], [4.19897, 1.398478, 32.599019], [4.2086, 1.463241, 40.406127], [4.00694, 1.306364, 0.454222], [1.448706, 4.199551, 24.4943], [1.40203, 4.202522, 32.401738], [1.421853, 4.283213, 40.227629], [4.28059, 4.217435, 24.825255], [4.20253, 4.198978, 32.599019], [4.202052, 4.261582, 40.404287], [4.2993, 4.008541, 0.486348], [0.224894, 0.039906, 26.626759], [0.133242, 0.000182, 34.455733], [0.139828, 0.113371, 42.277382], [2.806752, 2.769008, 26.618587], [2.667258, 2.800682, 34.455733], [2.67878, 2.912193, 42.287246], [1.499814, 1.384748, 28.671286], [1.39847, 1.402022, 36.509727], [1.397121, 1.504708, 44.343075], [4.290435, 1.428803, 28.525731], [4.19897, 1.398478, 36.312446], [4.225543, 1.489442, 44.126095], [1.493215, 4.223954, 28.641584], [1.40203, 4.202522, 36.509727], [1.433956, 4.296637, 44.358035], [4.282408, 4.204659, 28.493803], [4.20253, 4.198978, 36.312446], [4.191178, 4.274137, 44.145703], [5.419361, 5.477567, 22.745639], [5.577889, 5.593152, 30.538165], [5.467758, 5.600818, 38.36644], [5.43882, 5.738174, 46.148058], [2.97802, 2.81622, 30.543408], [2.933742, 2.800318, 38.36644], [3.005587, 2.876607, 46.246536], [-0.127539, 0.034995, 24.644244], [0.0, 0.0, 32.500379], [-0.008343, -0.111909, 40.321736], [2.715776, 2.819808, 24.630551], [2.8005, 2.8005, 32.500379], [2.807688, 2.689872, 40.322555], [2.752331, 2.741253, 0.093322], [-0.119443, 0.019164, 28.573371], [0.0, 0.0, 36.411086], [-0.019546, -0.132079, 44.251263], [2.683484, 2.807917, 28.581927], [2.8005, 2.8005, 36.411086], [2.824878, 2.67275, 44.254897], [2.598064, 5.626818, 26.657717], [2.810487, 5.600611, 34.455733], [2.771, 5.36152, 42.275763], [5.372989, 2.837515, 26.633475], [5.591013, 2.800111, 34.455733], [5.618852, 2.560409, 42.27001], [2.701774, -0.002185, 22.603823], [2.624346, 0.004195, 30.562419], [2.790513, 0.000389, 38.36644], [2.753114, -0.224739, 46.181905], [-0.142716, 2.816551, 30.551567], [0.009987, 2.800889, 38.36644], [0.013889, 2.579353, 46.161291]]}}, "run_times": ["r²SCAN relaxation of a strained layer in the DFT code, 4 runs (20 atoms): 23 to 54 s each on 16 vCPUs (AMD EPYC).", "r²SCAN bands and permittivity of a strained layer in the DFT code, 2 runs (20 atoms): 58 to 86 s each on 16 vCPUs (AMD EPYC).", "r²SCAN, HSE06, dielectric-dependent hybrid and spin–orbit levels of a strained layer in the DFT code, 2 runs (20 atoms): 106 to 162 s each on 16 vCPUs (AMD EPYC).", "r²SCAN relaxation of the superlattice (120 atoms): 303 s on 16 vCPUs (AMD EPYC)."]}